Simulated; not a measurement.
{"formula": "Tb3Fe5O12", "space_group": "Ia-3d", "property": "relaxed structure and ground state", "method": {"name": "revPBE+D3", "program": "our DFT code", "in_general": "The crystal is relaxed with density functional theory in our DFT code, a plane-wave PAW code, using revPBE+D3, with spin. That is revPBE, a GGA functional, with the D3(BJ) correction for dispersion forces. DFT starts from a learned potential's guess (PET-MAD or PET-OMat) where that lies near the starting structure, and from the starting structure too where the guess goes far. A few collinear magnetic orders are tried wherever a moment survives, and the relaxation keeps the starting symmetry unless such an order lowers it. All this is at 0 K, for perfectly ordered crystals, without zero-point energy, spin–orbit coupling or a Hubbard U.", "caveats": ["Holding 4f in the core can leave false steps in formation energy against La and Lu, which keep it in the valence. We haven't measured them in revPBE+D3. A frozen 4f shell overstates the lanthanides' contraction. In our r²SCAN tests against measured cells, insulators' volumes were typically 2% too large with Pr or Nd and 1 to 2% too small with Dy to Tm, against 0.5% too large with Y, La or Lu.", "Our PAW files hold the 4f electrons of Tb in the core, as those of a trivalent ion, so its 4f moments and levels are left out unless a method treats that shell by name."]}, "notes": ["Tb is calculated as trivalent, with its 4f electrons held in the core, so their moment and levels are left out. Its PAW file is pslibrary's, regenerated by Quantum ESPRESSO 7.5's atomic code with an added f projector that was set by agreement with VASP.", "Holding 4f in the core can leave false steps in formation energy against La and Lu, which keep it in the valence. We haven't measured them in revPBE+D3. A frozen 4f shell overstates the lanthanides' contraction. In our r²SCAN tests against measured cells, insulators' volumes were typically 2% too large with Pr or Nd and 1 to 2% too small with Dy to Tm, against 0.5% too large with Y, La or Lu."], "caution": "Some of these results are doubtful; see the notes after them.", "structure": {"cell": {"a": 12.402}, "sites": [["Tb", "24c", 0.125, 0, 0.25], ["Fe", "16a", 0, 0, 0], ["Fe", "24d", 0.375, 0, 0.25], ["O", "96h", 0.028, 0.0568, 0.6501]], "relaxed_in": "revPBE+D3", "starting_structure": "a measured one from the Crystallography Open Database", "before_relaxation": {"space_group": "Ia-3d", "cell": {"a": 12.435}, "sites": [["Tb", "24c", 0.125, 0, 0.25], ["Fe", "16a", 0, 0, 0], ["Fe", "24d", 0.375, 0, 0.25], ["O", "96h", 0.0271, 0.0562, 0.6495]]}}, "values": {"volume_Å3_per_atom": 11.92, "density_g_per_cm3": 6.6, "formation_energy_eV_per_atom": -2.13, "band_gap_eV": 0.71, "least_direct_gap_eV": 0.82, "magnetic_order_without_4f_moments": "ferrimagnetic", "net_spin_moment_without_4f_moments_μB_per_formula_unit": 5.0, "largest_atomic_spin_moment_without_4f_moments_μB": 3.56}, "measured": ["Measured at an unlisted temperature: a = 12.435 Å (Izvestiya Akademii Nauk SSSR, Neorganicheskie Materialy 9, 809, 1973; COD 1525935). The relaxed volume is 0.8% smaller. In the measured cell, the relaxed fractional coordinates put every atom within 0.02 Å of its measured place."], "notes_on_the_results": {"notes": ["Relaxed Tb₃Fe₅O₁₂: space group Ia-3d, 80 atoms in the primitive cell, 11.92 Å³ per atom, 6.60 g/cm³", "Neighbours: Tb has 8 O (4 at 2.37 and 4 at 2.44 Å). Fe1 has 6 O at 2.02 Å [FeO₆ octahedron, angles 84 to 96°]. Fe2 has 4 O at 1.87 Å [FeO₄ tetrahedron, angles 100 to 115°]. O has 2 Fe at 1.87 and 2.02 Å (126° apart) and 2 Tb at 2.37 and 2.44 Å. The shortest Tb–Fe distance is 3.10 Å, Fe–Fe 3.47 Å and Tb–Tb 3.80 Å.", "Formation energy: −2.130 eV per atom, from hcp Tb (space group P6_3/mmc), ferromagnetic bcc Fe (space group Im-3m) and O₂ molecules.", "Magnetism: ferrimagnetic, with a net moment of 5.00 μB per formula unit (μ₀M = 0.244 T). Spins are opposed in all of the Fe1–Fe2 pairs at 3.47 Å and in none of the Fe2–Fe2 pairs at 3.80 Å. The moments within atomic spheres, whose radii are about 0.4 of each atom's shortest bond and so grow with it, are Fe1 −3.56, Fe2 3.33, O 0.08 μB. Tb's 4f moment is left out, since its 4f electrons are held in the core.", "This is the lowest state found from 84 collinear starts. On one structure close to the final one, rougher runs with fewer k-points give the states these energies in meV per Fe, by the share of pairs that are opposed: this order (all of Fe1–Fe2 at 3.47 Å and none of Fe2–Fe2 at 3.80 Å), −436; 5/6 of Fe1–Fe2 at 3.47 Å and 1/4 of Fe2–Fe2 at 3.80 Å, −384; half of Fe1–Fe2 at 3.47 Å and all of Fe2–Fe2 at 3.80 Å, −253; parallel, 0. With each relaxed and with the full k-points, this state lies 302 meV per Fe below parallel spins. The list leaves out further states, from −236 up. In the list, the state at 0 is a metal.", "Parallel spins stay a metal, where this order has a gap. They may have missed a filling of the orbitals that would give them one too, so the difference between the two may not be a coupling of the spins, and isn't counted as one.", "Band gap (revPBE+D3): 0.71 eV, from the top of the valence bands at Γ in the majority spin to the bottom of the conduction bands at Γ in the other. The least direct gap within one spin is 0.82 eV, at Γ."], "on_the_method": {"caveats": ["Parallel spins stay a metal, where this order has a gap. They may have missed a filling of the orbitals that would give them one too, so the difference between the two may not be a coupling of the spins, and isn't counted as one."]}}, "run_times": {"this_calculation": ["The learned potential PET-OMat, first guess at the structure, which DFT may not use (80 atoms): 15 s on 4 vCPUs (AMD EPYC).", "Our DFT code, revPBE+D3 single point, 92 runs (spin-polarised): from 38 s (80 atoms, 3×3×3 k-mesh, light settings) to 1.7 h (160 atoms, 16 k-points, light settings) on 16 vCPUs, summing to 8.7 h.", "Our DFT code, revPBE+D3 single point (80 atoms, 3×3×3 k-mesh, light settings): 45 s on 4 vCPUs (Intel Xeon).", "Our DFT code, revPBE+D3 single point, 4 runs (80 atoms, 3×3×3 k-mesh, spin-polarised, light settings): 86 s to 13 min each on 32 vCPUs (AMD EPYC), summing to 25 min.", "Our DFT code, revPBE+D3 relaxation, 2 runs (80 atoms, 4×4×4 k-mesh, spin-polarised): 17 min (9 steps) and 2.6 h (6 steps) on 32 vCPUs.", "Our DFT code, revPBE+D3 relaxation, 8 runs (80 atoms, spin-polarised): from 2.5 min (3×3×3 k-mesh, 5 steps) to 37 min (3×3×3 k-mesh, 8 steps) on 16 vCPUs, summing to 2.2 h.", "Our DFT code, revPBE+D3 relaxation, with its SCF unconverged (80 atoms, 4×4×4 k-mesh, spin-polarised): 15 min on 16 vCPUs (AMD EPYC).", "Our DFT code, revPBE+D3 single point with band energies, 3 runs (80 atoms, 4×4×4 k-mesh, spin-polarised): from 2.9 min (bands at 22 k-points) to 3.2 min (bands at 2 k-points) on 16 vCPUs, summing to 9.2 min.", "s-dftd3, D3 dispersion energies at several volumes (80 atoms): 2 s on 4 vCPUs (AMD EPYC).", "Together these used 287 vCPU-hours."]}}